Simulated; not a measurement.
{"formula": "BaYCuTe3", "space_group": "P2_1/m", "property": "Bader charges", "method": {"name": "r²SCAN+rVV10, with Bader's analysis of the density", "program": "our DFT code", "known_error": "In our tests on over 100 crystals, our DFT code's and VASP's mean charges of an element differed by 0.01 e in the median, and by about 0.3 e at most, in perchlorates, where our DFT code's match a calculation with all the electrons."}, "notes": ["Sites are numbered by element in the order of the structure's list, and are given only where an element's atoms differ by 0.05 e or more.", "A Bader charge is not an oxidation state: in a salt it's usually smaller, and in an alloy it also counts how the atoms share the space.", "Our own script averages the atoms' charges, and gives any maximum of the density on a bond between two like atoms of a non-metal or metalloid to those atoms.", "The values leave out spin–orbit coupling.", "The remaining notes are on the crystal's structure and ground state.", "r²SCAN+rVV10 puts Cu's and Ag's filled d levels too high, so such a compound's gap is typically 0.6 to 1.1 eV too narrow, and can close."], "values": {"mean_charges_e": {"Ba": 1.4, "Y": 1.86, "Cu": 0.18, "Te": -1.15}, "charges_of_unlike_sites_e": {"Te1": -1.2, "Te2": -1.31, "Te3": -0.93}, "mean_basin_volumes_Å3": {"Ba": 28.2, "Y": 16.2, "Cu": 15.7, "Te": 43.9}}, "structure": {"cell": {"a": 9.337, "b": 4.401, "c": 9.774, "beta": 105.12}, "sites": [["Ba", "2e", 0.1903, 0.25, 0.2473], ["Y", "2e", 0.6745, 0.25, 0.1576], ["Cu", "2e", 0.0759, 0.25, 0.5827], ["Te", "2e", 0.1054, 0.25, 0.8641], ["Te", "2e", 0.5521, 0.25, 0.8295], ["Te", "2e", 0.7847, 0.25, 0.4759]], "relaxed_in": "r²SCAN+rVV10", "starting_structure": "a calculated one from the Alexandria database"}, "ground_state": {"method": "r²SCAN+rVV10", "program": "our DFT code", "energy_above_hull_meV_per_atom": 27, "magnetic_order": "none"}, "notes_on_the_results": {"notes": ["The remaining notes are on the crystal's structure and ground state.", "The crystal lies 27 meV per atom above another structure of this formula, a measured one (COD 1522271) in space group Cmcm."]}, "run_times": {"this_property": ["Our DFT code, r²SCAN+rVV10 single point with Bader charges (12 atoms, 100 k-points): 21 s on 16 vCPUs (AMD EPYC)."]}}